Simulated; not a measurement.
{"material": "amorphous SiO₂/largely crystalline HfO₂ with an oxide layer of 50% Po and 50% Y, at 3.6×10¹⁴ cations/cm²", "family": "thinner and thicker dipole layers between amorphous silica and largely crystalline hafnia", "design": {"dopant": "Y", "codopant": "Po", "share": 50, "cations": 4}, "added_cations_1e14_per_cm2": {"Po": 1.81, "Y": 1.81}, "method": "Learned potentials made this structure. NEP89 quenched the two films, and PET-MAD relaxed them, and then, with every mass set to 25 u, melted the middle of the stack at 5000 K, held it at 3200 K for 4.5 ps, cooled it to 1400 K in 9 ps and then to 100 K, and relaxed it. r²SCAN at 500 eV (PAW, Γ point, dipole correction) then relaxed it for up to 12 steps, towards 0.12 eV/Å. Atoms tagged 0 stayed where the potentials put them, and those tagged 2 moved as one body. The undoped stacks' and crystalline oxides' values were calculated beforehand in the DFT code, with the same PAW files. A threshold shift is the vacuum step of a blank, which is the same stack with a layer of HfO₂, less this stack's. The blank's layer has as many cations as this one. What HSE06 adds to the blank is taken from a blank with eight. No cell was tested for whether bonds still join the silica to the hafnia.", "check_against_measurements": "At this dose the method failed its check. With La, Al and Y, mean shifts from the blank were 0.165 V off, where predicting no shift gives 0.166, though the three came out in the measured order. From the stack with no layer, which wasn't the check's zero, they were 0.05 V off. The measured values were interpolated or scaled from other doses, and the other elements and quantities are unchecked at this one. No measured shift was compared for Po. Measured with Y alone, in other stacks: −0.14 V for 0.1 nm of its oxide, and −0.22 V for 0.7 nm (Zheng et al., IEEE Transactions on Electron Devices, 2022).", "limits": "There is no silicon channel, gate metal or fixed charge, and the layer was put at the interface by hand. The potentials have no explicit long-range electrostatics. PET-MAD's energies favour large dipoles more than r²SCAN's do, so it probably exaggerates differences between layers. The slab's free faces can set its gap. The melt's height is fixed by an assumed volume for each oxide, which the added thickness mostly repeats.", "note": "This is one small glass. Its step scatters from glass to glass by 0.6 to 1.2 V, depending on the layer, so only the mean of many is a prediction. A state's shares are as the DFT code divides it among the atoms, and another division would give other shares.", "zero_of_the_shifts": "The blank only adds HfO₂ to HfO₂, which should shift nothing, yet its vacuum step lies 0.21 ± 0.05 V from that of the stack with no layer, for an unknown cause. So the zero of these shifts is unsure by about that much, and those from the blank were mostly more negative than the measured ones.", "threshold_shift_of_all_cells_V": {"mean": -0.517, "standard_error": 0.073, "cells": 127, "mean_from_the_stack_with_no_layer": -0.297}, "r2SCAN": {"vacuum_step_hafnia_less_silica_eV": -1.573, "slab_gap_eV": 3.289, "highest_filled_state_shares": {"Si": 0.0, "O": 0.95, "Hf": 0.04, "Po": 0.0, "Y": 0.01}, "lowest_empty_state_shares": {"Si": 0.0, "O": 0.44, "Hf": 0.05, "Po": 0.5, "Y": 0.0}, "threshold_shift_V": 0.562, "largest_force_left_eV_per_angstrom": 0.178, "dopants": {"Po": {"effective_coordination_number": 2.96, "oxygen_bond_angstrom": 1.989, "share_of_its_oxygens_on_Si": 0.17, "share_of_its_oxygens_on_Hf": 0.83}, "Y": {"effective_coordination_number": 6.19, "oxygen_bond_angstrom": 2.3, "share_of_its_oxygens_on_Si": 0.0, "share_of_its_oxygens_on_Hf": 1.0}}, "Si_O_Si_bridges": 45, "oxygens_on_one_Si": 6, "O_O_bonds": 0}, "structure_from_the_learned_potentials": {"cell_angstrom": [10.5, 10.5, 28.0], "elements": "Si O Si Si Si O O O O Si O O Si O O O O O Si O O Si O O Si Si O Si O Si O O O O Si O O Si O Si O O O Si Si O Si Si Si O Si O O O Si O O O O O O O O Si O O O O O Si O O Hf O Hf O O O O O O Hf O O O Hf Hf O Hf O O Hf Hf Hf O O Hf O Hf O O Hf Hf Hf O Hf O O O Hf O O Hf Hf Hf O O O O O O Hf O O Hf O O O O O O O O O O Hf O O Hf Hf O O O O Po O O O Y O O Y Po O O", "tags": "00001001110001000001110011011001110110111000011011000011100110111100100022121212221221212222211121112112212222112212212112211122222111111211111111111111111", "positions_angstrom": [[8.664, 9.329, 6.254], [10.185, 8.838, 6.193], [7.684, 6.596, 6.107], [7.259, 2.282, 8.533], [7.961, 8.505, 11.568], [2.057, 10.131, 6.175], [5.978, 1.662, 7.739], [2.573, 5.124, 10.654], [3.772, 9.056, 12.513], [2.75, 2.366, 9.118], [9.453, 3.037, 5.26], [3.985, 9.291, 7.65], [4.941, 5.082, 6.28], [10.249, 10.437, 9.558], [10.035, 4.465, 7.509], [1.264, 8.725, 8.239], [8.048, 9.364, 7.774], [1.68, 3.224, 8.306], [7.469, 8.053, 8.574], [4.025, 1.0, 11.847], [3.676, 7.362, 9.76], [3.374, 1.583, 13.23], [6.226, 5.941, 5.764], [8.746, 0.332, 5.644], [5.255, 4.298, 9.169], [3.844, 6.103, 10.813], [8.416, 2.32, 7.418], [9.128, 0.63, 10.524], [4.152, 3.129, 9.34], [5.539, 1.998, 6.194], [4.389, 0.881, 5.923], [0.754, 1.784, 19.098], [0.389, 8.193, 10.724], [7.936, 1.398, 9.736], [3.386, 0.126, 6.964], [1.965, 2.071, 10.494], [0.24, 4.957, 9.884], [2.026, 5.938, 6.128], [8.436, 10.05, 11.524], [3.69, 10.031, 11.235], [6.753, 3.673, 9.175], [6.88, 1.986, 5.271], [7.811, 8.13, 5.506], [4.512, 8.522, 8.952], [0.859, 4.606, 8.423], [9.986, 1.622, 11.492], [0.987, 2.161, 11.77], [1.22, 8.806, 6.617], [1.081, 5.027, 11.27], [5.198, 5.297, 10.424], [9.922, 4.499, 5.88], [8.8, 5.603, 5.485], [1.813, 5.718, 7.729], [5.887, 7.891, 8.433], [0.09, 7.682, 12.23], [0.804, 3.718, 12.16], [6.534, 8.264, 12.222], [4.932, 5.23, 7.884], [3.539, 5.602, 5.662], [2.249, 9.922, 10.468], [6.889, 2.455, 14.621], [0.9, 5.006, 5.364], [4.792, 9.662, 10.095], [0.942, 9.328, 9.714], [7.991, 7.964, 10.059], [8.976, 7.571, 12.419], [4.967, 3.49, 5.97], [1.839, 7.519, 5.875], [1.74, 1.452, 13.018], [8.409, 1.913, 5.847], [7.998, 6.759, 7.722], [3.024, 1.074, 8.208], [6.26, 5.367, 21.214], [7.372, 3.617, 20.923], [9.856, 0.083, 18.474], [10.094, 0.115, 20.726], [6.084, 1.836, 18.911], [7.703, 1.868, 22.737], [3.838, 3.088, 13.549], [4.894, 1.864, 22.689], [10.092, 3.61, 20.722], [3.596, 0.114, 22.312], [5.772, 10.479, 16.908], [2.124, 0.114, 20.92], [7.374, 0.119, 20.924], [4.64, 6.906, 18.666], [1.009, 1.864, 21.203], [8.904, 2.113, 18.116], [1.01, 8.864, 21.205], [2.452, 8.865, 22.735], [2.451, 1.867, 22.729], [8.848, 3.614, 22.31], [1.01, 5.363, 21.204], [10.148, 3.634, 18.594], [0.822, 5.443, 19.018], [3.21, 10.445, 17.471], [6.261, 8.868, 21.212], [3.161, 5.308, 15.606], [7.189, 8.842, 17.41], [5.653, 8.886, 19.022], [4.844, 0.117, 20.73], [4.038, 9.769, 15.744], [4.764, 3.519, 18.545], [8.848, 0.117, 22.312], [7.705, 5.366, 22.74], [2.078, 1.757, 17.514], [10.146, 1.865, 22.682], [4.895, 5.366, 22.688], [2.123, 7.114, 20.922], [6.258, 1.868, 21.213], [0.666, 0.364, 16.86], [3.468, 1.936, 19.048], [3.597, 7.114, 22.314], [3.594, 3.614, 22.313], [2.069, 5.723, 17.225], [10.091, 7.113, 20.722], [4.894, 8.864, 22.685], [2.409, 8.766, 15.32], [2.451, 5.364, 22.734], [0.591, 7.008, 16.547], [8.44, 9.013, 18.923], [8.85, 7.115, 22.313], [7.704, 8.871, 22.739], [3.752, 2.758, 16.706], [7.289, 5.52, 17.182], [1.121, 3.601, 17.184], [4.843, 7.115, 20.729], [10.146, 5.363, 22.679], [4.843, 3.615, 20.73], [2.123, 3.616, 20.917], [10.146, 8.86, 22.681], [8.756, 5.093, 18.419], [5.925, 7.05, 17.187], [0.578, 9.022, 19.031], [8.402, 4.606, 15.657], [4.732, 0.297, 18.699], [3.797, 0.723, 14.523], [7.372, 7.118, 20.929], [4.456, 3.964, 15.212], [5.004, 7.756, 13.258], [5.315, 8.448, 15.052], [8.348, 7.296, 16.85], [6.062, 5.271, 19.07], [3.544, 5.09, 18.532], [7.624, 4.144, 13.893], [5.954, 5.197, 14.313], [3.051, 7.419, 17.715], [0.699, 6.196, 12.294], [9.87, 7.21, 18.536], [5.988, 3.879, 16.856], [3.96, 6.358, 12.381], [7.265, 1.734, 16.755], [0.472, 8.844, 15.51], [8.442, 10.344, 16.787], [0.633, 8.61, 13.411]]}, "structure_after_r2SCAN": {"cell_angstrom": [10.5, 10.5, 28.0], "elements": "Si O Si Si Si O O O O Si O O Si O O O O O Si O O Si O O Si Si O Si O Si O O O O Si O O Si O Si O O O Si Si O Si Si Si O Si O O O Si O O O O O O O O Si O O O O O Si O O Hf O Hf O O O O O O Hf O O O Hf Hf O Hf O O Hf Hf Hf O O Hf O Hf O O Hf Hf Hf O Hf O O O Hf O O Hf Hf Hf O O O O O O Hf O O Hf O O O O O O O O O O Hf O O Hf Hf O O O O Po O O O Y O O Y Po O O", "tags": "00001001110001000001110011011001110110111000011011000011100110111100100022121212221221212222211121112112212222112212212112211122222111111211111111111111111", "positions_angstrom": [[8.664, 9.329, 6.254], [10.185, 8.838, 6.193], [7.684, 6.596, 6.107], [7.259, 2.282, 8.533], [7.944, 8.544, 11.546], [2.057, 10.131, 6.175], [5.978, 1.662, 7.739], [2.583, 5.161, 10.697], [3.807, 9.173, 12.489], [2.758, 2.374, 9.114], [9.453, 3.037, 5.26], [3.985, 9.291, 7.65], [4.941, 5.082, 6.28], [10.272, 10.48, 9.541], [10.035, 4.465, 7.509], [1.264, 8.725, 8.239], [8.048, 9.364, 7.774], [1.68, 3.224, 8.306], [7.469, 8.053, 8.574], [4.087, 1.129, 11.754], [3.667, 7.366, 9.733], [3.557, 1.856, 13.131], [6.226, 5.941, 5.764], [8.746, 0.332, 5.644], [5.248, 4.317, 9.177], [3.856, 6.154, 10.835], [8.416, 2.32, 7.418], [9.177, 0.665, 10.537], [4.156, 3.138, 9.337], [5.539, 1.998, 6.194], [4.389, 0.881, 5.923], [1.051, 2.663, 18.798], [0.381, 8.223, 10.695], [7.978, 1.459, 9.768], [3.386, 0.126, 6.964], [1.966, 2.117, 10.492], [0.252, 4.996, 9.879], [2.026, 5.938, 6.128], [8.477, 10.07, 11.517], [3.721, 10.123, 11.214], [6.747, 3.692, 9.125], [6.88, 1.986, 5.271], [7.811, 8.13, 5.506], [4.512, 8.522, 8.952], [0.859, 4.606, 8.423], [10.065, 1.582, 11.558], [1.038, 2.218, 11.797], [1.22, 8.806, 6.617], [1.083, 5.077, 11.272], [5.194, 5.307, 10.444], [9.922, 4.499, 5.88], [8.8, 5.603, 5.485], [1.813, 5.718, 7.729], [5.887, 7.891, 8.433], [0.073, 7.731, 12.197], [0.752, 3.77, 12.148], [6.505, 8.347, 12.161], [4.932, 5.23, 7.884], [3.539, 5.602, 5.662], [2.257, 9.974, 10.466], [6.871, 3.412, 14.33], [0.9, 5.006, 5.364], [4.793, 9.694, 10.064], [0.963, 9.365, 9.705], [8.008, 7.97, 10.052], [8.952, 7.577, 12.4], [4.967, 3.49, 5.97], [1.839, 7.519, 5.875], [1.902, 1.642, 13.045], [8.409, 1.913, 5.847], [7.998, 6.759, 7.722], [3.024, 1.074, 8.208], [6.55, 6.247, 20.92], [7.661, 4.497, 20.629], [10.161, 0.96, 18.174], [10.383, 0.994, 20.432], [6.381, 2.728, 18.596], [7.992, 2.748, 22.443], [3.939, 3.43, 13.313], [5.183, 2.744, 22.395], [10.382, 4.49, 20.427], [3.885, 0.994, 22.018], [6.041, 11.245, 16.642], [2.413, 0.993, 20.626], [7.663, 0.999, 20.63], [4.982, 7.777, 18.362], [1.298, 2.744, 20.908], [9.205, 3.019, 17.771], [1.3, 9.744, 20.911], [2.741, 9.745, 22.441], [2.74, 2.747, 22.434], [9.137, 4.494, 22.016], [1.3, 6.243, 20.909], [10.494, 4.499, 18.289], [1.147, 6.308, 18.701], [3.448, 11.222, 17.323], [6.55, 9.748, 20.918], [3.589, 6.037, 15.247], [7.512, 9.709, 17.132], [5.946, 9.74, 18.75], [5.134, 0.997, 20.435], [4.156, 10.172, 15.7], [5.054, 4.395, 18.246], [9.137, 0.996, 22.018], [7.994, 6.245, 22.445], [2.371, 2.552, 17.215], [10.435, 2.745, 22.388], [5.184, 6.246, 22.394], [2.412, 7.994, 20.627], [6.547, 2.747, 20.918], [0.925, 1.233, 16.588], [3.766, 2.827, 18.75], [3.886, 7.993, 22.019], [3.883, 4.494, 22.018], [2.449, 6.524, 16.822], [10.38, 7.993, 20.428], [5.184, 9.744, 22.391], [2.447, 9.67, 14.902], [2.74, 6.244, 22.44], [0.924, 7.804, 16.285], [8.748, 9.874, 18.637], [9.14, 7.994, 22.019], [7.994, 9.75, 22.445], [4.083, 3.511, 16.395], [7.618, 6.355, 16.856], [1.486, 4.466, 16.873], [5.132, 7.994, 20.434], [10.435, 6.242, 22.384], [5.132, 4.494, 20.436], [2.412, 4.496, 20.623], [10.436, 9.739, 22.387], [9.082, 5.945, 18.072], [6.331, 7.904, 16.964], [0.887, 9.888, 18.715], [8.652, 5.459, 15.262], [5.031, 1.17, 18.407], [4.151, 1.165, 14.445], [7.662, 7.998, 20.635], [4.749, 4.498, 14.799], [5.037, 7.888, 13.32], [5.465, 8.984, 14.878], [8.716, 8.186, 16.5], [6.346, 6.137, 18.777], [3.84, 6.009, 18.202], [7.808, 4.996, 13.56], [6.137, 6.025, 14.001], [3.562, 8.323, 17.112], [0.674, 6.244, 12.301], [10.193, 8.05, 18.257], [6.282, 4.738, 16.57], [3.951, 6.504, 12.371], [7.508, 2.574, 16.482], [0.563, 9.513, 15.21], [8.734, 11.21, 16.487], [0.592, 8.719, 13.334]]}, "run_times": ["melt and quench of 2 cells with the learned potential PET-MAD, 64 runs (155 atoms): 2,011 to 4,575 s each on 4 vCPUs (AMD EPYC, Intel Xeon).", "r²SCAN relaxation, 128 runs (155 atoms): 317 to 1,698 s each on 16 vCPUs (AMD EPYC, Intel Xeon).", "HSE06 single point, 4 runs (155 atoms): 602 to 861 s each on 16 vCPUs (AMD EPYC)."]}